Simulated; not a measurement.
{"formula": "RbC2O2", "space_group": "C2/m", "property": "orbital make-up of the electronic states", "method": {"name": "r²SCAN, with Löwdin's projections of the states", "program": "our DFT code", "known_error": "In our tests on 61 crystals, our DFT code and VASP agreed within 0.05 eV on a centre and 1 point on a share nine times in ten, but another choice of orbitals often changes a share by 10 to 60% of itself, and typically moves a centre by 0.1 eV, or by 0.3 for an early metal's d and 0.7 for a metal's p."}, "notes": ["Our DFT code projects the states on free atoms' orbitals, made orthogonal by Löwdin's method, and our own script averages over energy, so counts and shares are approximate.", "A shell's centre is the mean energy of the middle 80% of its filled states, over all its element's atoms, and its marks are the means around their 10% and 90% points. Its count includes its share of the bonds, so a formally empty shell has one too.", "Energies are from the valence-band top, and states are counted down to −12 eV, or −17 for Rb 4p. A shell may have gaps between its marks, so its centre is a mean and needn't be a level. Weight in a distant band can pull a mark far out, and the centre too.", "The shares of the highest filled and the lowest empty state are means over any states that are degenerate with them. Those within 0.3 eV can differ, since a flatter band nearby can outweigh that state.", "The rest of the states lies in shells that aren't named, such as most elements' outer s, or in no orbital, as between the atoms. Most metals' empty p shells aren't projected on, so their neighbours' counts and shares take in part of that weight.", "These states are calculated without spin–orbit coupling, which would split Rb 4p.", "The remaining notes are on the crystal's structure and ground state.", "The gap in r²SCAN is typically 20 to 30% too narrow, by our tests."], "caution": "Some of these results are doubtful; see the notes after them.", "structure": {"cell": {"a": 10.587, "b": 6.816, "c": 4.544, "beta": 92.59}, "sites": [["Rb", "4i", 0.1541, 0, 0.2942], ["C", "8j", 0.0508, 0.3918, 0.894], ["O", "8j", 0.1114, 0.26, 0.7706]], "relaxed_in": "r²SCAN", "starting_structure": "a calculated one from the Materials Project"}, "values": {"filled_shells": {"Rb 4p": {"electrons_per_atom": 6.0, "centre_eV": -10.3, "lower_mark_eV": -10.6, "upper_mark_eV": -9.6}, "C 2p": {"electrons_per_atom": 2.2, "centre_eV": -6.29, "lower_mark_eV": -10.1, "upper_mark_eV": -1.4}, "O 2p": {"electrons_per_atom": 4.8, "centre_eV": -4.3, "lower_mark_eV": -7.8, "upper_mark_eV": -0.8}}, "shares_within_0.3_eV_of_the_valence_band_top_percent": {"O 2p": 71, "C 2p": 24, "the rest": 5}, "shares_within_0.3_eV_of_the_conduction_band_bottom_percent": {"C 2p": 64, "O 2p": 31, "the rest": 6}, "shares_of_the_highest_filled_state_percent": {"O 2p": 73, "C 2p": 24, "the rest": 4}, "shares_of_the_lowest_empty_state_percent": {"C 2p": 61, "O 2p": 30, "the rest": 8}}, "ground_state": {"method": "r²SCAN", "program": "our DFT code", "energy_above_hull_meV_per_atom": 247, "magnetic_order": "none"}, "notes_on_the_results": {"notes": ["What a shell has below the lowest energy that is counted, as in the 2s bands of N, O and F, is left out, so its count can be short. That limit may run through a band here, so the marks and centres of C 2p may depend on it.", "The highest energy at which Rb 4p holds most of the states is −10.11 eV, with no empty range between that and the next filled states."]}, "run_times": {"this_property": ["Our DFT code, r²SCAN single point with density of states (10 atoms, 150 k-points, 1,200-point k-mesh for the density of states): 13 s on 16 vCPUs (AMD EPYC)."]}}